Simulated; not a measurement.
{"formula": "FePt", "space_group": "C2/m", "property": "magnetic ground state among collinear orders", "method": {"name": "r²SCAN", "program": "dft", "known_error": "On metals of V to Ni other than oxides and halides in our tests, it told rightly whether a magnet has a net moment or is an antiferromagnet in 82 of 96, made strong magnets' net moments 14% too large on average, and gave moments to 13 of 22 that have no magnetic order. Its competing phases and elements may have used any of our builds. Put on one zero, their energies agreed within 0.13 meV per atom in nine of ten, but about one magnetic run in fifty ended in another state."}, "notes": ["The moments are spins alone, and a site's is that within a sphere whose radius is about 0.4 of its atom's shortest bond.", "The values with spin–orbit coupling rest on a further run, with no atom moved and the spins started along c. All the others leave it out.", "Moments that are too large can reverse the polarisation's sign, as they do in iron.", "r²SCAN puts the magnetic metals Cr, Fe and Co too low in energy beside many of their compounds, so one that has been made can seem unstable, most of all where that element is among its competing phases.", "In our tests r²SCAN made most magnetic metals' net moments too large, a few by over half. A weak moment can be several times too large, and even a large one may not be real."], "caution": "Some of these results are doubtful; see the notes after them.", "values": {"magnetic_order": "ferromagnetic", "kind_of_order_is_decided_in_this_method": true, "net_moment_μB_per_formula_unit": 3.51, "magnetisation_T": 1.46, "site_moments_μB": {"Fe": 3.25, "Pt": 0.39}, "spin_polarisation_at_fermi_level_percent": -59, "with_spin_orbit": {"sizes_of_spin_moments_μB": {"Fe": 3.24, "Pt": 0.38}, "net_spin_moment_μB_per_formula_unit": 3.49}, "without_it_on_the_same_k_points": {"sizes_of_spin_moments_μB": {"Fe": 3.25, "Pt": 0.39}, "net_spin_moment_μB_per_formula_unit": 3.51}, "list_of_orders": [{"order": "parallel spins", "energy_meV_per_magnetic_atom": 0}, {"order": "spins opposed in none of the Fe–Fe pairs at 2.72 Å, none at 2.77 Å, none at 2.79 Å and all at 3.65 Å", "energy_meV_per_magnetic_atom": 47}, {"order": "spins opposed in none of the Fe–Fe pairs at 2.72 Å, all at 2.77 Å, all at 2.79 Å and none at 3.65 Å", "energy_meV_per_magnetic_atom": 58}, {"order": "spins opposed in none of the Fe–Fe pairs at 2.72 Å, all at 2.77 Å, none at 2.79 Å and none at 3.65 Å", "energy_meV_per_magnetic_atom": 98}, {"order": "spins opposed in all of the Fe–Fe pairs at 2.72 Å, all at 2.77 Å, half at 2.79 Å and all at 3.65 Å", "energy_meV_per_magnetic_atom": 137}]}, "measured": ["Measured on FePt (CuAuI type, P4/mmm): ordered moment 2.8 μB (for Fe, 300 K, ordered, moment parallel to c, neutron diffraction).", "Measured on FePt (P4/mmm): ordered moment 2.8 μB (for Fe).", "Measured on FePt (P4/mmm): saturation magnetisation 1.43 T (298 K).", "Measured on FePt (L1_0, P4/mmm): saturation magnetisation 1.433 T (298 K).", "Measured on FePt (P4/mmm): saturation magnetisation 1.382 T (bulk).", "Measured on FePt (L1_0, P4/mmm): saturation moment per atom 1.7 μB (approximate value, magnetometry).", "Measured on FePt (P4/mmm): saturation moment per atom 1.7 μB (magnetization)."], "structure": {"cell": {"a": 8.945, "b": 2.727, "c": 4.655, "beta": 99.57}, "sites": [["Fe", "4i", 0.123, 0, 0.3547], ["Pt", "4i", 0.3759, 0, 0.1531]], "relaxed_in": "r²SCAN", "starting_structure": "a calculated one from the Alexandria database"}, "ground_state": {"method": "r²SCAN", "program": "dft", "energy_above_hull_meV_per_atom": 63}, "notes_on_the_results": {"notes": ["By their coarse meshes of k-points, the list's energies can be several meV off.", "The polarisation is averaged over about 0.1 eV, and is negative since it favours the minority spin.", "The crystal lies 63 meV per atom above another structure of this formula, a measured one (COD 1540807) in space group P4/mmm.", "This is the lowest state found from 15 collinear starts. The list's distances and energies, per Fe, are from rougher runs with fewer k-points, on the structure relaxed from parallel spins. With the two compared states relaxed and with the full k-points, the best other state lies 37 meV per Fe higher. The list leaves out further states, from +124 up."]}}